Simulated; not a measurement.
{"formula": "Y2Ga3Al3", "space_group": "R-3m", "property": "Bader charges", "method": {"name": "r²SCAN, with Bader's analysis of the density", "program": "our DFT code", "known_error": "In our tests on over 100 crystals, our DFT code's and VASP's mean charges of an element differed by 0.01 e in the median, and by about 0.3 e at most, in perchlorates, where our DFT code's match a calculation with all the electrons."}, "notes": ["A Bader charge is not an oxidation state: in a salt it's usually smaller, and in an alloy it also counts how the atoms share the space.", "Our own script averages the atoms' charges, and gives any maximum of the density on a bond between two like atoms of a non-metal or metalloid to those atoms.", "Electrons between the atoms, as in an electride, count as an atom's unless the density has a maximum there."], "structure": {"cell": {"a": 6.202, "c": 27.81}, "sites": [["Y", "6c", 0, 0, 0.1286], ["Y", "6c", 0, 0, 0.2898], ["Ga", "18h", 0.1656, 0.8344, 0.6239], ["Al", "18h", 0.1438, 0.8562, 0.458]], "relaxed_in": "r²SCAN", "starting_structure": "a calculated one, made by putting other elements into a structure from the Materials Project or the Crystallography Open Database and relaxing it with the learned potential PET-OMat"}, "values": {"mean_charges_e": {"Y": 1.44, "Ga": -0.65, "Al": -0.31}, "mean_basin_volumes_Å3": {"Y": 15.9, "Ga": 21.6, "Al": 19.3}}, "ground_state": {"method": "r²SCAN", "program": "our DFT code", "energy_above_hull_meV_per_atom": 58, "magnetic_order": "none"}, "run_times": {"this_property": ["Our DFT code, r²SCAN single point with Bader charges (16 atoms, 320 k-points): 10 s on 16 vCPUs (AMD EPYC)."]}}